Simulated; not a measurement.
{"formula": "BiInO3", "space_group": "Pnma", "property": "surface energy and band edges", "of": {"face": "(0 0 1)", "termination": "2 O, with O at 0.21 Å beneath it as cut"}, "method": {"name": "r²SCAN on a slab, with HSE06 for the band edges that are marked so", "program": "dft", "known_error": "In our tests on ten faces, ionisation energies were on average 0.4 eV off in HSE06 and 0.8 in r²SCAN, and up to 1.1 and 1.7 too low (MgO), and seven faces' affinities 0.3 and 0.4 eV off on average, and up to 0.9 and 1.2; the surface energy is untested."}, "notes": ["The slab is bare and stoichiometric. A learned potential (PET-OMat) chose its cut and starting positions, from which r²SCAN relaxed it, with its middle held. A reconstruction may have been missed.", "The remaining notes are on the crystal's structure and ground state.", "A real form can lie above another if it is made at high pressure or temperature. DFT can also misrank two forms, as r²SCAN puts rutile above anatase, and hcp Co above bcc.", "With spin–orbit coupling a gap in r²SCAN is usually too narrow, so it needn't be nearer the real one than the gap without."], "structure": {"cell": {"a": 6.039, "b": 8.125, "c": 5.6}, "sites": [["Bi", "4c", 0.0409, 0.25, 0.4882], ["In", "4a", 0, 0, 0], ["O", "4c", 0.4548, 0.25, 0.6327], ["O", "8d", 0.1841, 0.5575, 0.67]], "relaxed_in": "r²SCAN", "starting_structure": "a calculated one from the Materials Project", "slab": {"atoms": 120, "thickness_A": 16.8, "surface_cell": {"a": 6.04, "b": 16.25, "gamma": 90.0}}}, "values": {"surface_energy_J_per_m2": 0.91, "ionisation_energy_eV": 5.79, "electron_affinity_eV": 2.79, "ionisation_energy_hse06_eV": 6.2, "electron_affinity_hse06_eV": 2.51, "gap_at_face_eV": 3.0, "tensile_surface_stress_averaged_over_directions_N_per_m": 0.2, "outer_atoms_move_out_from_slab_middle_A": {"O": {"least": -0.2, "greatest": -0.08}}}, "ground_state": {"method": "r²SCAN", "program": "dft", "energy_above_hull_meV_per_atom": 36, "magnetic_order": "none"}, "notes_on_the_results": {"notes": ["The cut breaks 8.2 In–O (2.21 Å) and 4.1 Bi–O (2.19 Å) bonds per nm², besides 8.2 Bi–O (2.89 Å) contacts, for the two new faces together.", "The values leave out spin–orbit coupling, which takes the crystal's gap from 3.00 to 2.72 eV, and can move both band edges.", "The remaining notes are on the crystal's structure and ground state.", "Another structure of this formula, one from the Materials Project in space group Pna2_1, lies 8 meV per atom below the crystal.", "Without spin–orbit coupling, a wide gap in r²SCAN of an oxide of Bi is typically within about 10% of the measured edge of absorption."]}, "run_times": {"this_property": ["The learned potential PET-OMat, first guess at the structure, which DFT may not use (20 atoms): 9 s on 4 vCPUs (Intel Xeon).", "The learned potential PET-OMat, screening and relaxations of candidate slabs, 3 runs (at most 128 atoms): from 2.2 min (1 face) to 14 min (14 faces) on 16 vCPUs, summing to 19 min.", "r²SCAN relaxation in a fixed cell, 6 runs (cell with vacuum): from 1.8 min (40 atoms, 6 k-points, 7 steps) to 17 min (120 atoms, 3 k-points, 10 steps) on 16 vCPUs (AMD EPYC), summing to 36 min.", "r²SCAN single point, 5 runs: from 11 s (20 atoms, 48 k-points) to 92 s (40 atoms, 12 k-points, cell with vacuum) on 4 vCPUs (AMD EPYC), summing to 3.5 min.", "r²SCAN single point, 7 runs: from 20 s (40 atoms, 40 k-points) to 4.7 min (120 atoms, 8 k-points, cell with vacuum) on 16 vCPUs (AMD EPYC), summing to 10 min.", "r²SCAN single point with band energies, 3 runs (cell with vacuum): from 3.1 min (60 atoms, 16 k-points, bands at 22 k-points) to 28 min (120 atoms, 8 k-points, bands at 17 k-points) on 16 vCPUs (AMD EPYC), summing to 35 min.", "r²SCAN single point with band energies, 2 runs (20 atoms, bands at 1 k-point): 9 s (24 k-points) and 11 s (36 k-points) on 4 vCPUs (AMD EPYC).", "HSE06 single point with band energies (20 atoms, 24 k-points, bands at 5 k-points): 98 s on 16 vCPUs (Intel Xeon).", "HSE06 single point, 3 runs (cell with vacuum): from 4.4 min (40 atoms, 6 k-points) to 17 min (80 atoms, 2 k-points) on 16 vCPUs (AMD EPYC), summing to 27 min.", "Together these used 34 vCPU-hours.", "These runs were for 3 cuts of its faces together."]}}